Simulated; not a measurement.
{"formula": "CuRhGeS4", "space_group": "Imma", "property": "infrared spectrum", "method": {"name": "r²SCAN, from the harmonic vibrations at Γ and the Born charges", "program": "dft", "known_error": "In our tests of r²SCAN on 200 measured infrared and Raman lines of 41 crystals, half of the frequencies were within 1.6% and nine in ten within 7%, soft ones worst, but no intensity was compared with a measurement."}, "notes": ["By symmetry, the optical modes are 5Ag + 2B1g + 4B2g + 4B3g, seen in Raman spectra alone; 8B1u + 6B2u + 6B3u, seen in infrared spectra alone; and 4Au, seen in neither.", "Only a few kinds of bond are examined in naming a mode's motion, so it may also stretch others.", "The lines are at their harmonic, transverse frequencies. Stability away from Γ wasn't calculated. Intensities are areas, averaged over directions and for a mole of the formula as it's written. A relative one has the largest as 100, and is null where symmetry forbids the line. Brackets give the direction of the field that is absorbed. Only the main shares of the kinetic energy are given.", "The remaining notes are on the crystal's structure and ground state.", "r²SCAN puts Cu's and Ag's filled d levels too high, so such a compound's gap is typically 0.6 to 1.1 eV too narrow, and can close."], "structure": {"cell": {"a": 6.99, "b": 7.059, "c": 9.795}, "sites": [["Cu", "4e", 0, 0.25, 0.6199], ["Rh", "4a", 0, 0, 0], ["Ge", "4c", 0.25, 0.25, 0.25], ["S", "8h", 0, 0.0109, 0.2413], ["S", "8i", 0.2271, 0.25, 0.0079]], "relaxed_in": "r²SCAN", "starting_structure": "a calculated one from the Alexandria database"}, "values": {"infrared_active_lines": 20, "strongest_line_cm-1": 257, "its_intensity_km_per_mol": 195, "total_intensity_km_per_mol": 1103, "highest_polar_longitudinal_frequency_cm-1": 398, "lines": [{"frequency_cm-1": 100, "symmetry": "Au", "relative_intensity": null, "raman_active": false, "kinetic_energy": "Ge 82%"}, {"frequency_cm-1": 107, "symmetry": "B3u (∥ a)", "relative_intensity": 41, "raman_active": false, "kinetic_energy": "Ge 62%, Cu 17%"}, {"frequency_cm-1": 116, "symmetry": "B3g", "relative_intensity": null, "raman_active": true, "kinetic_energy": "Cu 93%"}, {"frequency_cm-1": 117, "symmetry": "Ag", "relative_intensity": null, "raman_active": true, "kinetic_energy": "Cu 94%"}, {"frequency_cm-1": 118, "symmetry": "B2g", "relative_intensity": null, "raman_active": true, "kinetic_energy": "Cu 93%"}, {"frequency_cm-1": 121, "symmetry": "B1u (∥ c)", "relative_intensity": 0, "raman_active": false, "kinetic_energy": "Cu 67%"}, {"frequency_cm-1": 123, "symmetry": "B3u (∥ a)", "relative_intensity": 1, "raman_active": false, "kinetic_energy": "Cu 43%, Ge 34%"}, {"frequency_cm-1": 125, "symmetry": "B2u (∥ b)", "relative_intensity": 0, "raman_active": false, "kinetic_energy": "Cu 66%, Rh 20%"}, {"frequency_cm-1": 131, "symmetry": "B2u (∥ b)", "relative_intensity": 7, "raman_active": false, "kinetic_energy": "Rh 54%, S 26%, Ge 17%"}, {"frequency_cm-1": 173, "symmetry": "Au", "relative_intensity": null, "raman_active": false, "kinetic_energy": "Rh 63%, S 22%"}, {"frequency_cm-1": 186, "symmetry": "B1u (∥ c)", "relative_intensity": 28, "raman_active": false, "kinetic_energy": "Ge 68%, Rh 21%"}, {"frequency_cm-1": 207, "symmetry": "B3u (∥ a)", "relative_intensity": 77, "raman_active": false, "kinetic_energy": "Ge 50%, Cu 19%, Rh 19%"}, {"frequency_cm-1": 214, "symmetry": "B1u (∥ c)", "relative_intensity": 15, "raman_active": false, "kinetic_energy": "Rh 45%, Ge 30%"}, {"frequency_cm-1": 214, "symmetry": "B2u (∥ b)", "relative_intensity": 27, "raman_active": false, "kinetic_energy": "Ge 38%, Rh 28%, S 22%"}, {"frequency_cm-1": 231, "symmetry": "B1g", "relative_intensity": null, "raman_active": true, "kinetic_energy": "S 100%"}, {"frequency_cm-1": 257, "symmetry": "B3u (∥ a)", "relative_intensity": 100, "raman_active": false, "kinetic_energy": "S 78%, Ge 18%"}, {"frequency_cm-1": 263, "symmetry": "B2g", "relative_intensity": null, "raman_active": true, "kinetic_energy": "S 99%"}, {"frequency_cm-1": 267, "symmetry": "B1u (∥ c)", "relative_intensity": 74, "raman_active": false, "kinetic_energy": "Ge 51%, Rh 38%"}, {"frequency_cm-1": 280, "symmetry": "B3g", "relative_intensity": null, "raman_active": true, "kinetic_energy": "S 97%"}, {"frequency_cm-1": 292, "symmetry": "B1g", "relative_intensity": null, "raman_active": true, "kinetic_energy": "S 100%", "motion": "stretches Rh–S"}, {"frequency_cm-1": 294, "symmetry": "Ag", "relative_intensity": null, "raman_active": true, "kinetic_energy": "S 97%"}, {"frequency_cm-1": 298, "symmetry": "B3g", "relative_intensity": null, "raman_active": true, "kinetic_energy": "S 97%", "motion": "stretches Rh–S"}, {"frequency_cm-1": 300, "symmetry": "B2g", "relative_intensity": null, "raman_active": true, "kinetic_energy": "S 96%", "motion": "stretches Rh–S and Cu–S"}, {"frequency_cm-1": 301, "symmetry": "Au", "relative_intensity": null, "raman_active": false, "kinetic_energy": "S 73%, Rh 24%"}, {"frequency_cm-1": 304, "symmetry": "B2u (∥ b)", "relative_intensity": 43, "raman_active": false, "kinetic_energy": "S 64%, Rh 27%", "motion": "stretches Rh–S"}, {"frequency_cm-1": 309, "symmetry": "Ag", "relative_intensity": null, "raman_active": true, "kinetic_energy": "S 98%", "motion": "stretches Rh–S"}, {"frequency_cm-1": 311, "symmetry": "B1u (∥ c)", "relative_intensity": 8, "raman_active": false, "kinetic_energy": "S 64%, Rh 35%", "motion": "stretches Rh–S"}, {"frequency_cm-1": 312, "symmetry": "B3u (∥ a)", "relative_intensity": 48, "raman_active": false, "kinetic_energy": "S 69%, Rh 25%", "motion": "stretches Rh–S"}, {"frequency_cm-1": 319, "symmetry": "Au", "relative_intensity": null, "raman_active": false, "kinetic_energy": "S 93%", "motion": "stretches Rh–S"}, {"frequency_cm-1": 326, "symmetry": "B1u (∥ c)", "relative_intensity": 6, "raman_active": false, "kinetic_energy": "S 94%"}, {"frequency_cm-1": 335, "symmetry": "B2u (∥ b)", "relative_intensity": 4, "raman_active": false, "kinetic_energy": "S 72%, Rh 26%", "motion": "stretches Rh–S"}, {"frequency_cm-1": 342, "symmetry": "B2g", "relative_intensity": null, "raman_active": true, "kinetic_energy": "S 98%", "motion": "stretches Cu–S"}, {"frequency_cm-1": 348, "symmetry": "Ag", "relative_intensity": null, "raman_active": true, "kinetic_energy": "S 99%"}, {"frequency_cm-1": 353, "symmetry": "B2u (∥ b)", "relative_intensity": 65, "raman_active": false, "kinetic_energy": "S 69%, Rh 17%", "motion": "stretches Rh–S and Cu–S"}, {"frequency_cm-1": 361, "symmetry": "B1u (∥ c)", "relative_intensity": 10, "raman_active": false, "kinetic_energy": "S 73%, Rh 19%", "motion": "stretches Rh–S and Cu–S"}, {"frequency_cm-1": 371, "symmetry": "B3u (∥ a)", "relative_intensity": 11, "raman_active": false, "kinetic_energy": "S 82%", "motion": "stretches Cu–S"}, {"frequency_cm-1": 371, "symmetry": "B3g", "relative_intensity": null, "raman_active": true, "kinetic_energy": "S 100%", "motion": "stretches Rh–S"}, {"frequency_cm-1": 398, "symmetry": "B1u (∥ c)", "relative_intensity": 0, "raman_active": false, "kinetic_energy": "S 93%", "motion": "stretches Cu–S"}, {"frequency_cm-1": 406, "symmetry": "Ag", "relative_intensity": null, "raman_active": true, "kinetic_energy": "S 100%", "motion": "stretches Cu–S and Rh–S"}]}, "ground_state": {"method": "r²SCAN", "program": "dft", "energy_above_hull_meV_per_atom": 0, "magnetic_order": "none"}, "notes_on_the_results": {"notes": ["The Born charges, as means over directions and each element's atoms, are 0.20 for Cu, −0.09 for Rh, 3.76 for Ge and −0.97 for S. A line's dipole needn't follow from the mean Born charges, since their principal values run from −0.87 to 0.80 for Rh, from 2.26 to 5.72 for Ge and from −1.73 to −0.04 for S."]}, "run_times": {"this_property": ["r²SCAN DFPT Γ-point phonons, permittivity and Born charges with their ground state (14 atoms, 180 k-points, further k-points of its own for the field's response): 2.1 min on 16 vCPUs (AMD EPYC)."]}}